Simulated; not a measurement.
{"formula": "Ta7Ir", "space_group": "Pm-3", "property": "Mössbauer parameters", "of": {"nucleus": "193Ir"}, "method": {"name": "r²SCAN", "program": "dft", "known_error": "In our tests its isomer shifts missed 7 measured ones by 0.12 mm/s on average, of a range of 2.5, but none was in an alloy."}, "notes": ["The parameters are for atoms at rest. They are calculated with harder PAW data than usual. Velocities are for the γ ray of 73 keV.", "The isomer shift is against Ir metal, from the density at the nucleus by a straight line that is fitted to the measured shifts of 7 sites. So few sites make the known error itself unsure, and five of them are complex ions, which we calculated in salts of our own choice.", "The line was fitted to shifts from −2.26 to +0.26 mm/s, so one outside that range may be further off.", "The values leave out spin–orbit coupling."], "structure": {"cell": {"a": 5.206}, "sites": [["Ta", "1a", 0, 0, 0], ["Ta", "6f", 0.2525, 0, 0.5], ["Ir", "1b", 0.5, 0.5, 0.5]], "relaxed_in": "r²SCAN", "starting_structure": "a guess, made by putting other elements into another crystal's structure, and relaxing or resizing it with learned potentials"}, "values": {"sites": {"Ir": {"isomer_shift_mm_per_s": 1.25, "quadrupole_splitting_mm_per_s": 0}}}, "ground_state": {"method": "r²SCAN", "program": "dft", "energy_above_hull_meV_per_atom": 11, "magnetic_order": "none"}, "notes_on_the_results": {"notes": ["By Löwdin's projections, Ir's d orbitals hold 7.78 electrons. These counts move charge from anions to cations, so they compare only between sites with like neighbours, and to about 0.03 electron."]}, "run_times": {"this_property": ["r²SCAN single point with electric field gradients (8 atoms, 2,662 k-points, 800 eV cutoff): 19 s on 16 vCPUs (AMD EPYC).", "r²SCAN single point with electric field gradients (8 atoms, 1,372 k-points, 800 eV cutoff): 49 s on 4 vCPUs (AMD EPYC).", "r²SCAN single point (8 atoms, 686 k-points): 11 s on 4 vCPUs (AMD EPYC).", "Together these used 9.1 vCPU-minutes."]}}